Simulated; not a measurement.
{"material": "Ta₂AlC on AlAs(110)", "family": "metallic compounds on III–V and II–VI semiconductors", "design": {"semiconductor": "AlAs", "face": "(110)", "contact": "Ta2AlC"}, "name": "Ta₂AlC on AlAs(110)", "semiconductor": "AlAs", "semiconductor_face": "(110)", "contact": "Ta2AlC", "contact_structure": "MAX phase", "contact_space_group": "P6_3/mmc", "spin": "none, so any magnetic order is left out", "terminating_element": null, "segregated_element": null, "method": "Periodic cells of alternating semiconductor and contact, each with two interfaces and its own orientation of the contact, which takes the strain. The learned potential PET-MAD chose each cell's endings and arrangement. Our DFT code then relaxed all but the semiconductor's middle in r²SCAN (PAW, 480 eV). A barrier joins r²SCAN's Fermi level to the bulk's HSE06 band edges through the electrostatic potential in that middle, with spin–orbit coupling in the valence edge. It and the interface energy are means of the cell's two interfaces. The interface energy is against the bulk semiconductor and the strained contact, whose strain energy is the learned potential's, at the chemical potentials given, which are in the middle of any range that is left free, and against the pure element for any added atoms. That with no reservoir has each cell at the potentials that favour it least, of those that the two crystals allow. A relaxation has settled once its forces are under 0.12 eV/Å and the next step promises under 0.03 eV, or once they are under 0.35 eV/Å and two steps have gained under 0.03 eV.", "check_against_measurements": {"summary": "This method failed its comparison with measurements on such contacts. Against 47 published barriers of cleanly laid contacts on III–V crystals, nearly all pure metals and two on an antimony-covered face, it was 0.30 eV off (root mean square), and 0.19 eV too low on average. The difference between two contacts on one crystal was 0.22 eV off, which is worse than the 0.17 eV of predicting none, though the difference between two semiconductors under one metal did beat that. These compounds, the ordered alloys and interface energies are unchecked. So these values are this method's, and aren't known to be a real contact's.", "properties": {}}, "notes": ["arsenic's chemical potential is against its layers as r²SCAN relaxed them, which lie much further apart than in grey arsenic", "every interface is clean and at 0 K; the search lets the outer 3 to 4 Å of each crystal mix, which for a reactive metal can take up most or all of the contact, as that may be only 11 Å thick", "the search is short and can miss the lowest arrangement, and the barriers have no image lowering or band bending", "the k-mesh is shifted to leave out the zone's centre, so states at a band's very edge aren't sampled; a negative barrier means that the Fermi level lies in the band, and its size is rough", "VASP supplied the band edges' small steps from the k-mesh to the true extrema, and the spin–orbit shift"], "electron_barrier_eV": 0.46, "hole_barrier_eV": 1.53, "hse06_band_gap_eV": 1.99, "interface_energy_J_per_m2": 1.04, "interface_energy_with_no_reservoir_J_per_m2": 1.81, "values_are": "means over the cells", "cells_without_a_result": 0, "barrier_standard_error_eV": 0.08, "barrier_standard_error_is": "from the 0.14 eV by which such a contact's cells usually scatter", "chemical_potentials_against_the_elements_eV": {"Al": -0.63, "As": -0.63, "Ta": -0.47, "C": -0.93}, "cells": [{"contact_face": "(0001)", "contact_strains_percent": [3.8, -2.6], "area_angstrom2": 91.1, "formula": "C33Al82As62Ta66", "electron_barrier_eV": 0.33, "hole_barrier_eV": 1.67, "interface_energy_J_per_m2": 1.06, "k_mesh": [4, 2, 1], "largest_force_eV_per_angstrom": 0.084, "relaxation_settled": true, "thickest_mixed_layer_angstrom": 0.0, "contact_atoms": 121, "contact_atoms_over_3.6_angstrom_from_the_semiconductors": 88, "structure_from_the_learned_potential": {"lattice_angstrom": [[8.028, 0.0, 0.0], [0.0, 11.353, 0.0], [2.322, 2.823, 49.275]], "species": ["Ta", "Ta", "Ta", "Ta", "Ta", "Ta", "Ta", "Ta", "Ta", "Ta", "Ta", "C", "C", "C", "C", "C", "C", "C", "C", "C", "C", "C", "Ta", "Ta", "Ta", "Ta", "Ta", "Ta", "Ta", "Ta", "Ta", "Ta", "Ta", "As", "As", "As", "As", "Al", "Al", "Al", "As", "Al", "Al", "Al", "As", "Al", "Al", "As", "As", "As", "As", "As", "Al", "Al", "As", "As", "Al", "Al", "Al", "Al", "Al", "Al", "As", "As", "As", "As", "Al", "As", "Al", "As", "Al", "As", "Al", "As", "Al", "As", "Al", "As", "Al", "As", "Al", "As", "Al", "As", "Al", "As", "Al", "As", "Al", "As", "Al", "As", "Al", "As", "Al", "As", "Al", "As", "Al", "As", "Al", "As", "Al", "As", "Al", "As", "Al", "As", "Al", "As", "Al", "As", "Al", "As", "Al", "As", "Al", "As", "Al", "As", "Al", "As", "As", "As", "As", "As", "Al", "Al", "Al", "Al", "Al", "Al", "As", "As", "Al", "Al", "As", "As", "As", "As", "As", "Al", "As", "Al", "Al", "Al", "Al", "Al", "As", "Al", "Al", "As", "As", "As", "As", "Ta", "Ta", "Ta", "Ta", "Ta", "Ta", "Ta", "Ta", "Ta", "Ta", "Ta", "C", "C", "C", "C", "C", "C", "C", "C", "C", "C", "C", "Ta", "Ta", "Ta", "Ta", "Ta", "Ta", "Ta", "Ta", "Ta", "Ta", "Ta", "Al", "Al", "Al", "Al", "Al", "Al", "Al", "Al", "Al", "Al", "Al", "Ta", "Ta", "Ta", "Ta", "Ta", "Ta", "Ta", "Ta", "Ta", "Ta", "Ta", "C", "C", "C", "C", "C", "C", "C", "C", "C", "C", "C", "Ta", "Ta", "Ta", "Ta", "Ta", "Ta", "Ta", "Ta", "Ta", "Ta", "Ta", "Al", "Al", "Al", "Al", "Al", "Al", "Al", "Al", "Al", "Al", "Al"], "cartesian_positions_angstrom": [[5.928, 5.836, -18.971], [2.998, 4.766, -18.955], [0.124, 3.741, -18.96], [3.759, 7.896, -18.917], [5.201, 2.701, -18.92], [0.808, 6.89, -18.918], [2.301, 1.695, -18.909], [1.556, 9.959, -18.9], [7.39, 0.655, -18.895], [6.667, 8.947, -18.884], [4.499, 11.01, -18.873], [6.42, 4.093, -17.734], [1.301, 5.112, -17.723], [4.193, 6.156, -17.706], [2.021, 8.217, -17.695], [3.476, 3.034, -17.666], [0.582, 2.05, -17.654], [7.133, 7.232, -17.643], [5.68, 1.007, -17.631], [7.863, 10.294, -17.626], [2.795, 11.352, -17.628], [4.959, 9.284, -17.614], [7.585, 5.443, -16.549], [4.683, 4.456, -16.544], [1.078, 0.346, -16.45], [3.208, 9.585, -16.451], [2.449, 6.477, -16.454], [6.878, 2.4, -16.446], [5.429, 7.505, -16.433], [1.794, 3.419, -16.339], [0.358, 8.612, -16.313], [6.16, 10.66, -16.313], [3.982, 1.373, -16.282], [5.872, 5.651, -14.508], [6.519, 8.705, -14.447], [2.324, 8.068, -14.445], [2.069, 1.61, -14.31], [0.055, 4.09, -14.331], [3.243, 4.792, -14.298], [4.202, 10.829, -14.231], [5.947, 1.456, -14.184], [7.908, 11.075, -14.127], [2.1, 8.666, -12.064], [5.866, 2.741, -12.003], [3.824, 4.132, -12.032], [6.151, 8.752, -11.998], [1.943, 2.602, -11.923], [7.982, 3.993, -11.952], [4.088, 10.068, -11.942], [0.146, 10.119, -11.895], [6.021, 7.076, -10.191], [1.994, 7.109, -10.16], [3.979, 5.681, -10.113], [8.028, 5.671, -10.112], [6.005, 1.417, -9.963], [2.041, 1.362, -9.873], [4.044, 11.358, -9.886], [0.015, 11.414, -9.874], [6.018, 8.443, -8.065], [1.99, 8.474, -8.05], [6.028, 2.882, -7.996], [2.028, 2.9, -7.977], [0.01, 4.297, -8.063], [4.032, 4.312, -8.062], [8.005, 9.878, -7.999], [4.016, 9.854, -7.994], [0.0, 0.0, -6.021], [6.021, 7.095, -6.021], [0.0, 5.676, -6.021], [6.021, 1.419, -6.021], [4.014, 0.0, -6.021], [2.007, 7.095, -6.021], [4.014, 5.676, -6.021], [2.007, 1.419, -6.021], [2.007, 2.838, -4.014], [0.0, 9.934, -4.014], [2.007, 8.514, -4.014], [0.0, 4.257, -4.014], [6.021, 2.838, -4.014], [4.014, 9.934, -4.014], [6.021, 8.514, -4.014], [4.014, 4.257, -4.014], [4.014, 5.676, -2.007], [2.007, 1.419, -2.007], [4.014, 0.0, -2.007], [2.007, 7.095, -2.007], [8.028, 5.676, -2.007], [6.021, 1.419, -2.007], [8.028, 0.0, -2.007], [6.021, 7.095, -2.007], [6.021, 8.514, 0.0], [4.014, 4.257, 0.0], [6.021, 2.838, 0.0], [4.014, 9.934, 0.0], [2.007, 8.514, 0.0], [0.0, 4.257, 0.0], [2.007, 2.838, 0.0], [0.0, 9.934, 0.0], [0.0, 0.0, 2.007], [6.021, 7.095, 2.007], [0.0, 5.676, 2.007], [6.021, 1.419, 2.007], [4.014, 0.0, 2.007], [2.007, 7.095, 2.007], [4.014, 5.676, 2.007], [2.007, 1.419, 2.007], [2.007, 2.838, 4.014], [0.0, 9.934, 4.014], [2.007, 8.514, 4.014], [0.0, 4.257, 4.014], [6.021, 2.838, 4.014], [4.014, 9.934, 4.014], [6.021, 8.514, 4.014], [4.014, 4.257, 4.014], [4.014, 5.676, 6.021], [2.007, 1.419, 6.021], [4.014, 0.0, 6.021], [2.007, 7.095, 6.021], [0.0, 5.676, 6.021], [6.021, 1.419, 6.021], [0.0, 0.0, 6.021], [6.021, 7.095, 6.021], [4.014, 9.86, 7.994], [8.006, 9.87, 7.998], [8.027, 4.296, 8.054], [4.024, 4.308, 8.062], [2.017, 2.9, 7.976], [6.02, 2.88, 7.999], [1.994, 8.467, 8.055], [6.013, 8.443, 8.063], [-0.0, 11.41, 9.866], [4.025, 11.379, 9.875], [2.016, 1.372, 9.878], [6.007, 1.422, 9.976], [8.013, 5.659, 10.101], [3.987, 5.667, 10.119], [1.991, 7.084, 10.161], [6.011, 7.08, 10.189], [0.111, 10.126, 11.894], [4.041, 10.083, 11.917], [7.988, 4.023, 11.971], [1.936, 2.602, 11.937], [3.876, 4.064, 12.018], [6.112, 8.776, 11.982], [2.058, 8.67, 12.04], [5.918, 2.686, 12.058], [4.032, 10.94, 14.191], [7.966, 10.837, 14.221], [5.92, 1.395, 14.259], [0.302, 4.538, 14.294], [3.316, 4.571, 14.317], [2.007, 1.6, 14.295], [6.333, 8.72, 14.427], [2.15, 8.199, 14.47], [5.867, 5.657, 14.52], [3.907, 1.443, 16.302], [6.043, 10.717, 16.297], [0.22, 8.694, 16.32], [1.707, 3.48, 16.377], [2.383, 6.542, 16.416], [6.819, 2.484, 16.451], [5.368, 7.55, 16.454], [3.158, 9.66, 16.451], [1.014, 0.429, 16.47], [7.495, 5.53, 16.596], [4.627, 4.556, 16.597], [7.278, 0.742, 17.624], [1.439, 10.012, 17.633], [6.537, 8.998, 17.64], [4.367, 11.079, 17.645], [0.71, 6.956, 17.662], [3.604, 7.934, 17.654], [5.109, 2.77, 17.679], [2.203, 1.775, 17.689], [2.882, 4.846, 17.756], [8.026, 3.82, 17.756], [5.811, 5.896, 17.828], [7.73, 10.36, 18.874], [4.833, 9.342, 18.898], [5.566, 1.046, 18.911], [2.656, 11.393, 18.916], [1.889, 8.306, 18.923], [3.377, 3.09, 18.936], [7.037, 7.314, 18.946], [0.468, 2.097, 18.942], [1.192, 5.207, 18.975], [4.06, 6.263, 18.98], [6.288, 4.14, 19.0], [2.342, 6.589, 21.184], [7.472, 5.548, 21.179], [4.532, 4.485, 21.178], [3.098, 9.659, 21.16], [0.174, 8.662, 21.169], [5.284, 7.633, 21.169], [3.833, 1.372, 21.165], [0.899, 0.339, 21.157], [6.012, 10.675, 21.158], [1.642, 3.445, 21.172], [6.741, 2.383, 21.172], [4.094, 6.234, 23.398], [1.174, 5.2, 23.396], [6.285, 4.164, 23.392], [4.822, 9.33, 23.408], [1.904, 8.301, 23.407], [7.012, 7.269, 23.402], [5.555, 1.064, 23.402], [2.635, 11.388, 23.401], [7.742, 10.359, 23.413], [3.367, 3.13, 23.397], [0.448, 2.096, 23.396], [3.624, 7.956, 24.65], [0.706, 6.924, 24.646], [5.816, 5.891, 24.642], [4.355, 11.053, 24.651], [1.436, 10.021, 24.653], [6.544, 8.989, 24.654], [5.088, 2.793, 24.64], [2.169, 1.761, 24.642], [7.276, 0.732, 24.648], [2.898, 4.859, 24.64], [8.006, 3.825, 24.638], [2.421, 6.58, 25.896], [7.532, 5.546, 25.889], [4.614, 4.514, 25.887], [3.153, 9.683, 25.898], [0.233, 8.649, 25.903], [5.343, 7.615, 25.898], [3.885, 1.426, 25.896], [0.966, 0.396, 25.893], [6.071, 10.716, 25.902], [1.695, 3.484, 25.887], [6.804, 2.456, 25.888], [4.163, 6.225, 28.11], [1.226, 5.183, 28.124], [6.346, 4.169, 28.127], [4.879, 9.361, 28.13], [1.975, 8.324, 28.118], [7.072, 7.262, 28.118], [5.621, 1.113, 28.141], [2.69, 11.435, 28.134], [7.814, 10.418, 28.126], [3.419, 3.149, 28.133], [0.508, 2.129, 28.134]]}, "structure_relaxed_in_r2scan": {"lattice_angstrom": [[8.028, 0.0, 0.0], [0.0, 11.353, 0.0], [2.311, 2.807, 49.251]], "species": ["Ta", "Ta", "Ta", "Ta", "Ta", "Ta", "Ta", "Ta", "Ta", "Ta", "Ta", "C", "C", "C", "C", "C", "C", "C", "C", "C", "C", "C", "Ta", "Ta", "Ta", "Ta", "Ta", "Ta", "Ta", "Ta", "Ta", "Ta", "Ta", "As", "As", "As", "As", "Al", "Al", "Al", "As", "Al", "Al", "Al", "As", "Al", "Al", "As", "As", "As", "As", "As", "Al", "Al", "As", "As", "Al", "Al", "Al", "Al", "Al", "Al", "As", "As", "As", "As", "Al", "As", "Al", "As", "Al", "As", "Al", "As", "Al", "As", "Al", "As", "Al", "As", "Al", "As", "Al", "As", "Al", "As", "Al", "As", "Al", "As", "Al", "As", "Al", "As", "Al", "As", "Al", "As", "Al", "As", "Al", "As", "Al", "As", "Al", "As", "Al", "As", "Al", "As", "Al", "As", "Al", "As", "Al", "As", "Al", "As", "Al", "As", "Al", "As", "As", "As", "As", "As", "Al", "Al", "Al", "Al", "Al", "Al", "As", "As", "Al", "Al", "As", "As", "As", "As", "As", "Al", "As", "Al", "Al", "Al", "Al", "Al", "As", "Al", "Al", "As", "As", "As", "As", "Ta", "Ta", "Ta", "Ta", "Ta", "Ta", "Ta", "Ta", "Ta", "Ta", "Ta", "C", "C", "C", "C", "C", "C", "C", "C", "C", "C", "C", "Ta", "Ta", "Ta", "Ta", "Ta", "Ta", "Ta", "Ta", "Ta", "Ta", "Ta", "Al", "Al", "Al", "Al", "Al", "Al", "Al", "Al", "Al", "Al", "Al", "Ta", "Ta", "Ta", "Ta", "Ta", "Ta", "Ta", "Ta", "Ta", "Ta", "Ta", "C", "C", "C", "C", "C", "C", "C", "C", "C", "C", "C", "Ta", "Ta", "Ta", "Ta", "Ta", "Ta", "Ta", "Ta", "Ta", "Ta", "Ta", "Al", "Al", "Al", "Al", "Al", "Al", "Al", "Al", "Al", "Al", "Al"], "cartesian_positions_angstrom": [[5.953, 5.835, -18.999], [3.022, 4.792, -18.977], [0.147, 3.75, -18.959], [3.776, 7.913, -18.934], [5.214, 2.717, -18.931], [0.846, 6.898, -18.946], [2.313, 1.698, -18.912], [1.59, 9.978, -18.912], [7.427, 0.67, -18.903], [6.685, 8.964, -18.916], [4.499, 11.022, -18.875], [6.44, 4.095, -17.744], [1.33, 5.127, -17.725], [4.209, 6.152, -17.737], [2.028, 8.22, -17.695], [3.495, 3.055, -17.69], [0.599, 2.06, -17.656], [7.154, 7.24, -17.709], [5.696, 1.014, -17.645], [7.888, 10.302, -17.654], [2.805, 11.34, -17.613], [4.984, 9.303, -17.643], [7.595, 5.468, -16.58], [4.698, 4.463, -16.56], [1.076, 0.34, -16.45], [3.247, 9.548, -16.431], [2.47, 6.512, -16.437], [6.892, 2.399, -16.465], [5.447, 7.495, -16.514], [1.822, 3.425, -16.36], [0.344, 8.614, -16.365], [6.196, 10.662, -16.363], [3.988, 1.407, -16.313], [5.908, 5.643, -14.517], [6.448, 8.682, -14.478], [2.262, 8.091, -14.417], [2.008, 1.646, -14.332], [0.334, 4.437, -14.308], [3.301, 4.812, -14.319], [4.116, 10.91, -14.2], [5.944, 1.417, -14.191], [7.877, 11.023, -14.142], [2.066, 8.659, -12.049], [5.856, 2.74, -12.072], [3.823, 4.132, -12.021], [6.127, 8.717, -12.031], [1.934, 2.596, -11.964], [7.972, 4.004, -11.967], [4.069, 10.045, -11.918], [0.103, 10.1, -11.89], [6.007, 7.067, -10.177], [1.977, 7.098, -10.134], [3.963, 5.67, -10.109], [8.014, 5.647, -10.118], [5.994, 1.447, -9.98], [2.024, 1.362, -9.889], [4.04, 11.363, -9.895], [-0.016, 11.416, -9.888], [6.012, 8.444, -8.078], [1.985, 8.479, -8.06], [6.017, 2.882, -8.009], [2.016, 2.892, -7.997], [0.0, 4.296, -8.049], [4.019, 4.308, -8.047], [7.998, 9.886, -7.992], [4.013, 9.864, -7.984], [0.0, 0.0, -6.021], [6.021, 7.095, -6.021], [0.0, 5.676, -6.021], [6.021, 1.419, -6.021], [4.014, 0.0, -6.021], [2.007, 7.095, -6.021], [4.014, 5.676, -6.021], [2.007, 1.419, -6.021], [2.007, 2.838, -4.014], [0.0, 9.934, -4.014], [2.007, 8.514, -4.014], [0.0, 4.257, -4.014], [6.021, 2.838, -4.014], [4.014, 9.934, -4.014], [6.021, 8.514, -4.014], [4.014, 4.257, -4.014], [4.014, 5.676, -2.007], [2.007, 1.419, -2.007], [4.014, 0.0, -2.007], [2.007, 7.095, -2.007], [8.028, 5.676, -2.007], [6.021, 1.419, -2.007], [8.028, 0.0, -2.007], [6.021, 7.095, -2.007], [6.021, 8.514, 0.0], [4.014, 4.257, 0.0], [6.021, 2.838, 0.0], [4.014, 9.934, 0.0], [2.007, 8.514, 0.0], [0.0, 4.257, 0.0], [2.007, 2.838, 0.0], [0.0, 9.934, 0.0], [0.0, 0.0, 2.007], [6.021, 7.095, 2.007], [0.0, 5.676, 2.007], [6.021, 1.419, 2.007], [4.014, 0.0, 2.007], [2.007, 7.095, 2.007], [4.014, 5.676, 2.007], [2.007, 1.419, 2.007], [2.007, 2.838, 4.014], [0.0, 9.934, 4.014], [2.007, 8.514, 4.014], [0.0, 4.257, 4.014], [6.021, 2.838, 4.014], [4.014, 9.934, 4.014], [6.021, 8.514, 4.014], [4.014, 4.257, 4.014], [4.014, 5.676, 6.021], [2.007, 1.419, 6.021], [4.014, 0.0, 6.021], [2.007, 7.095, 6.021], [0.0, 5.676, 6.021], [6.021, 1.419, 6.021], [0.0, 0.0, 6.021], [6.021, 7.095, 6.021], [4.011, 9.867, 7.984], [7.999, 9.887, 7.998], [8.022, 4.302, 8.05], [4.021, 4.309, 8.046], [2.012, 2.902, 7.991], [6.017, 2.881, 8.014], [1.986, 8.476, 8.064], [6.01, 8.446, 8.078], [-0.013, 11.434, 9.882], [4.02, 11.376, 9.885], [2.016, 1.385, 9.888], [5.988, 1.446, 9.993], [8.005, 5.658, 10.117], [3.976, 5.654, 10.118], [1.987, 7.084, 10.138], [6.0, 7.083, 10.186], [0.114, 10.109, 11.878], [4.049, 10.086, 11.918], [7.972, 4.014, 11.962], [1.932, 2.601, 11.98], [3.841, 4.106, 12.025], [6.111, 8.77, 12.008], [2.069, 8.665, 12.032], [5.884, 2.707, 12.115], [3.947, 11.024, 14.179], [8.049, 10.644, 14.258], [5.861, 1.486, 14.341], [0.231, 4.464, 14.307], [3.308, 4.89, 14.29], [2.006, 1.651, 14.317], [6.331, 8.751, 14.449], [2.186, 8.144, 14.444], [5.852, 5.72, 14.485], [3.909, 1.434, 16.352], [6.056, 10.722, 16.317], [0.242, 8.647, 16.369], [1.721, 3.471, 16.361], [2.416, 6.559, 16.448], [6.831, 2.496, 16.508], [5.391, 7.552, 16.474], [3.17, 9.656, 16.443], [0.994, 0.43, 16.47], [7.496, 5.525, 16.584], [4.646, 4.546, 16.56], [7.281, 0.73, 17.644], [1.45, 10.012, 17.643], [6.549, 8.998, 17.665], [4.376, 11.064, 17.648], [0.714, 6.933, 17.691], [3.626, 7.935, 17.673], [5.106, 2.769, 17.703], [2.208, 1.774, 17.695], [2.898, 4.846, 17.728], [8.038, 3.825, 17.755], [5.82, 5.887, 17.821], [7.757, 10.358, 18.89], [4.827, 9.332, 18.914], [5.568, 1.04, 18.927], [2.653, 11.374, 18.917], [1.91, 8.294, 18.926], [3.382, 3.094, 18.933], [7.043, 7.295, 18.966], [0.466, 2.085, 18.947], [1.201, 5.187, 18.976], [4.08, 6.239, 18.991], [6.301, 4.143, 19.023], [2.332, 6.59, 21.176], [7.463, 5.547, 21.179], [4.515, 4.478, 21.175], [3.088, 9.651, 21.159], [0.177, 8.658, 21.164], [5.263, 7.621, 21.164], [3.802, 1.379, 21.163], [0.904, 0.34, 21.151], [6.0, 10.677, 21.153], [1.611, 3.451, 21.167], [6.728, 2.384, 21.168], [4.105, 6.23, 23.381], [1.186, 5.192, 23.385], [6.296, 4.156, 23.374], [4.835, 9.324, 23.393], [1.912, 8.292, 23.395], [7.021, 7.262, 23.387], [5.561, 1.054, 23.386], [2.643, 11.379, 23.39], [7.751, 10.352, 23.39], [3.372, 3.121, 23.386], [0.457, 2.089, 23.378], [3.632, 7.951, 24.636], [0.711, 6.92, 24.634], [5.823, 5.884, 24.627], [4.363, 11.05, 24.637], [1.441, 10.017, 24.641], [6.55, 8.984, 24.642], [5.096, 2.788, 24.621], [2.175, 1.754, 24.63], [7.282, 0.727, 24.632], [2.905, 4.854, 24.625], [8.013, 3.818, 24.621], [2.43, 6.575, 25.878], [7.542, 5.541, 25.873], [4.622, 4.513, 25.867], [3.163, 9.68, 25.88], [0.242, 8.648, 25.888], [5.349, 7.609, 25.88], [3.896, 1.426, 25.878], [0.974, 0.397, 25.877], [6.082, 10.715, 25.884], [1.704, 3.482, 25.873], [6.813, 2.455, 25.871], [4.187, 6.201, 28.087], [1.266, 5.193, 28.099], [6.356, 4.17, 28.101], [4.934, 9.357, 28.096], [2.013, 8.306, 28.089], [7.108, 7.246, 28.084], [5.653, 1.114, 28.11], [2.736, 11.431, 28.1], [7.847, 10.409, 28.095], [3.455, 3.153, 28.105], [0.534, 2.136, 28.108]]}}, {"contact_face": "(0001)", "contact_strains_percent": [6.5, -2.1], "area_angstrom2": 68.4, "formula": "C24Al61As49Ta48", "electron_barrier_eV": 0.47, "hole_barrier_eV": 1.52, "interface_energy_J_per_m2": 1.14, "k_mesh": [6, 2, 1], "largest_force_eV_per_angstrom": 0.079, "relaxation_settled": true, "thickest_mixed_layer_angstrom": 0.0, "contact_atoms": 88, "contact_atoms_over_3.6_angstrom_from_the_semiconductors": 66, "structure_from_the_learned_potential": {"lattice_angstrom": [[0.0, 5.676, 0.0], [-12.041, 0.0, 0.0], [-3.024, -1.742, 48.816]], "species": ["Ta", "Ta", "Ta", "Ta", "Ta", "Ta", "Ta", "Ta", "C", "C", "C", "C", "C", "C", "C", "C", "Ta", "Ta", "Ta", "Ta", "Ta", "Ta", "Ta", "Ta", "As", "As", "As", "As", "As", "Al", "Al", "Al", "Al", "Al", "Al", "As", "As", "As", "As", "As", "As", "Al", "Al", "Al", "Al", "Al", "Al", "As", "As", "As", "Al", "As", "Al", "As", "Al", "As", "Al", "As", "Al", "As", "Al", "As", "Al", "As", "Al", "As", "Al", "As", "Al", "As", "Al", "As", "Al", "As", "Al", "As", "Al", "As", "Al", "As", "Al", "As", "Al", "As", "Al", "As", "Al", "As", "Al", "As", "Al", "As", "As", "As", "As", "Al", "Al", "Al", "Al", "Al", "Al", "As", "As", "As", "As", "Al", "Al", "As", "As", "Al", "Al", "Al", "Al", "As", "As", "As", "As", "As", "Ta", "Ta", "Ta", "Ta", "Ta", "Ta", "Ta", "Ta", "C", "C", "C", "C", "C", "C", "C", "C", "Ta", "Ta", "Ta", "Ta", "Ta", "Ta", "Ta", "Ta", "Al", "Al", "Al", "Al", "Al", "Al", "Al", "Al", "Ta", "Ta", "Ta", "Ta", "Ta", "Ta", "Ta", "Ta", "C", "C", "C", "C", "C", "C", "C", "C", "Ta", "Ta", "Ta", "Ta", "Ta", "Ta", "Ta", "Ta", "Al", "Al", "Al", "Al", "Al", "Al", "Al", "Al"], "cartesian_positions_angstrom": [[-6.012, 4.644, -18.819], [-4.486, 1.79, -18.809], [-7.536, 1.79, -18.809], [-9.049, 4.636, -18.775], [-2.974, 4.637, -18.777], [-1.474, 1.798, -18.762], [-10.551, 1.796, -18.761], [-12.032, 4.642, -18.742], [-6.01, 2.744, -17.625], [-4.493, 5.609, -17.604], [-7.525, 5.609, -17.602], [-9.042, 2.747, -17.561], [-2.977, 2.751, -17.561], [-1.481, 5.611, -17.526], [-10.539, 5.61, -17.523], [-12.032, 2.777, -17.496], [-4.519, 3.716, -16.419], [-7.502, 3.715, -16.414], [-6.007, 0.872, -16.372], [-2.999, 0.896, -16.334], [-9.015, 0.893, -16.332], [-10.509, 3.734, -16.286], [-1.511, 3.744, -16.284], [0.011, 0.923, -16.253], [-6.014, 4.687, -14.487], [-7.471, 1.881, -14.385], [-4.542, 1.882, -14.385], [-1.577, 1.915, -14.291], [-10.457, 1.884, -14.286], [-3.2, 4.631, -14.244], [-8.854, 4.613, -14.241], [-12.015, 4.705, -14.221], [-6.015, 2.943, -12.346], [-10.123, 2.771, -11.911], [-1.902, 2.778, -11.91], [-8.181, 4.213, -11.95], [-3.846, 4.216, -11.949], [-12.03, 4.277, -11.876], [-6.018, 1.457, -10.246], [-10.048, 1.372, -9.954], [-1.986, 1.373, -9.956], [-4.019, 5.714, -10.034], [-8.017, 5.712, -10.035], [-12.037, 5.681, -9.888], [-6.018, 2.788, -8.102], [-10.0, 2.859, -7.994], [-2.037, 2.859, -7.994], [-4.045, 4.264, -8.048], [-7.991, 4.263, -8.047], [-12.039, 4.21, -7.976], [0.0, 0.0, -6.021], [-2.007, 1.419, -6.021], [-8.028, 0.0, -6.021], [-10.034, 1.419, -6.021], [-4.014, 0.0, -6.021], [-6.021, 1.419, -6.021], [-10.034, 2.838, -4.014], [0.0, 4.257, -4.014], [-6.021, 2.838, -4.014], [-8.028, 4.257, -4.014], [-2.007, 2.838, -4.014], [-4.014, 4.257, -4.014], [-8.028, 0.0, -2.007], [-10.034, 1.419, -2.007], [-4.014, 0.0, -2.007], [-6.021, 1.419, -2.007], [0.0, 0.0, -2.007], [-2.007, 1.419, -2.007], [-6.021, 2.838, 0.0], [-8.028, 4.257, 0.0], [-2.007, 2.838, 0.0], [-4.014, 4.257, 0.0], [-10.034, 2.838, 0.0], [-12.041, 4.257, 0.0], [-4.014, 0.0, 2.007], [-6.021, 1.419, 2.007], [0.0, 0.0, 2.007], [-2.007, 1.419, 2.007], [-8.028, 0.0, 2.007], [-10.034, 1.419, 2.007], [-2.007, 2.838, 4.014], [-4.014, 4.257, 4.014], [-10.034, 2.838, 4.014], [0.0, 4.257, 4.014], [-6.021, 2.838, 4.014], [-8.028, 4.257, 4.014], [0.0, 0.0, 6.021], [-2.007, 1.419, 6.021], [-8.028, 0.0, 6.021], [-10.034, 1.419, 6.021], [-4.014, 0.0, 6.021], [-6.021, 1.419, 6.021], [-12.043, 4.21, 7.976], [-7.994, 4.266, 8.049], [-4.05, 4.266, 8.048], [-2.043, 2.859, 7.996], [-10.002, 2.858, 7.997], [-6.022, 2.788, 8.103], [-0.004, 5.694, 9.879], [-8.009, 5.706, 10.043], [-4.039, 5.706, 10.041], [-2.002, 1.374, 9.96], [-10.046, 1.373, 9.96], [-6.024, 1.465, 10.248], [-0.005, 4.289, 11.86], [-10.135, 2.796, 11.903], [-1.916, 2.795, 11.904], [-3.876, 4.193, 11.954], [-8.172, 4.194, 11.956], [-6.024, 2.887, 12.402], [-0.005, 4.888, 14.168], [-3.233, 4.834, 14.184], [-8.812, 4.837, 14.187], [-1.501, 1.865, 14.247], [-10.541, 1.865, 14.247], [-4.443, 1.799, 14.336], [-7.596, 1.8, 14.337], [-6.022, 4.708, 14.456], [-1.532, 5.743, 16.243], [-10.513, 5.743, 16.244], [-12.041, 2.921, 16.241], [-2.996, 2.901, 16.302], [-9.044, 2.9, 16.304], [-6.02, 2.852, 16.32], [-4.536, 5.722, 16.357], [-7.505, 5.72, 16.36], [-12.041, 1.023, 17.459], [-1.493, 3.872, 17.502], [-10.547, 3.871, 17.502], [-2.994, 1.029, 17.524], [-9.048, 1.027, 17.524], [-4.508, 3.829, 17.548], [-7.532, 3.827, 17.549], [-6.02, 1.01, 17.584], [-12.042, 4.84, 18.711], [-1.485, 1.992, 18.727], [-10.557, 1.992, 18.728], [-2.994, 4.822, 18.738], [-9.049, 4.822, 18.738], [-4.499, 1.978, 18.769], [-7.545, 1.977, 18.769], [-6.022, 4.793, 18.77], [-6.031, 2.96, 20.965], [-4.508, 5.797, 20.961], [-9.062, 2.979, 20.958], [-7.551, 5.797, 20.963], [-0.005, 2.99, 20.952], [-10.555, 5.817, 20.954], [-2.993, 2.979, 20.956], [-1.497, 5.817, 20.952], [-6.027, 4.822, 23.161], [-4.518, 1.984, 23.159], [-9.039, 4.824, 23.172], [-7.535, 1.984, 23.165], [-12.044, 4.827, 23.17], [-10.542, 1.987, 23.171], [-3.011, 4.825, 23.163], [-1.506, 1.988, 23.165], [-7.528, 3.856, 24.389], [-6.022, 1.019, 24.383], [-10.54, 3.856, 24.395], [-9.034, 1.018, 24.394], [-1.507, 3.859, 24.387], [-12.045, 1.019, 24.392], [-4.516, 3.858, 24.381], [-3.012, 1.021, 24.383], [-6.019, 2.895, 25.608], [-4.516, 5.734, 25.608], [-9.034, 2.896, 25.621], [-7.524, 5.734, 25.615], [-12.05, 2.896, 25.614], [-10.543, 5.735, 25.62], [-3.015, 2.895, 25.607], [-1.513, 5.734, 25.612], [-5.995, 4.73, 27.822], [-4.503, 1.896, 27.828], [-9.035, 4.747, 27.815], [-7.505, 1.908, 27.818], [-12.08, 4.73, 27.825], [-10.567, 1.91, 27.82], [-3.018, 4.725, 27.829], [-1.532, 1.897, 27.83]]}, "structure_relaxed_in_r2scan": {"lattice_angstrom": [[0.0, 5.676, 0.0], [-12.041, 0.0, 0.0], [-3.022, -1.733, 48.777]], "species": ["Ta", "Ta", "Ta", "Ta", "Ta", "Ta", "Ta", "Ta", "C", "C", "C", "C", "C", "C", "C", "C", "Ta", "Ta", "Ta", "Ta", "Ta", "Ta", "Ta", "Ta", "As", "As", "As", "As", "As", "Al", "Al", "Al", "Al", "Al", "Al", "As", "As", "As", "As", "As", "As", "Al", "Al", "Al", "Al", "Al", "Al", "As", "As", "As", "Al", "As", "Al", "As", "Al", "As", "Al", "As", "Al", "As", "Al", "As", "Al", "As", "Al", "As", "Al", "As", "Al", "As", "Al", "As", "Al", "As", "Al", "As", "Al", "As", "Al", "As", "Al", "As", "Al", "As", "Al", "As", "Al", "As", "Al", "As", "Al", "As", "As", "As", "As", "Al", "Al", "Al", "Al", "Al", "Al", "As", "As", "As", "As", "Al", "Al", "As", "As", "Al", "Al", "Al", "Al", "As", "As", "As", "As", "As", "Ta", "Ta", "Ta", "Ta", "Ta", "Ta", "Ta", "Ta", "C", "C", "C", "C", "C", "C", "C", "C", "Ta", "Ta", "Ta", "Ta", "Ta", "Ta", "Ta", "Ta", "Al", "Al", "Al", "Al", "Al", "Al", "Al", "Al", "Ta", "Ta", "Ta", "Ta", "Ta", "Ta", "Ta", "Ta", "C", "C", "C", "C", "C", "C", "C", "C", "Ta", "Ta", "Ta", "Ta", "Ta", "Ta", "Ta", "Ta", "Al", "Al", "Al", "Al", "Al", "Al", "Al", "Al"], "cartesian_positions_angstrom": [[-6.01, 4.614, -18.824], [-4.492, 1.781, -18.814], [-7.526, 1.78, -18.815], [-9.037, 4.614, -18.782], [-2.982, 4.617, -18.785], [-1.468, 1.798, -18.789], [-10.551, 1.796, -18.788], [-12.029, 4.627, -18.744], [-6.01, 2.735, -17.609], [-4.49, 5.595, -17.59], [-7.528, 5.594, -17.59], [-9.046, 2.728, -17.566], [-2.971, 2.731, -17.567], [-1.487, 5.591, -17.521], [-10.532, 5.589, -17.518], [-12.031, 2.742, -17.513], [-4.517, 3.677, -16.406], [-7.502, 3.677, -16.4], [-6.009, 0.84, -16.377], [-2.979, 0.882, -16.36], [-9.038, 0.88, -16.359], [-10.516, 3.684, -16.272], [-1.502, 3.694, -16.273], [0.008, 0.92, -16.245], [-6.009, 4.644, -14.51], [-7.44, 1.882, -14.393], [-4.568, 1.878, -14.391], [-1.61, 1.88, -14.292], [-10.418, 1.839, -14.284], [-3.144, 4.736, -14.254], [-8.904, 4.735, -14.25], [-12.013, 4.749, -14.219], [-6.015, 3.012, -12.336], [-10.113, 2.768, -11.92], [-1.916, 2.772, -11.916], [-8.188, 4.238, -11.958], [-3.841, 4.24, -11.957], [-12.034, 4.243, -11.864], [-6.017, 1.482, -10.234], [-10.046, 1.374, -9.949], [-1.986, 1.373, -9.949], [-4.019, 5.72, -10.036], [-8.014, 5.718, -10.036], [-12.036, 5.67, -9.905], [-6.018, 2.797, -8.102], [-10.006, 2.861, -8.004], [-2.03, 2.861, -8.004], [-4.042, 4.269, -8.042], [-7.994, 4.269, -8.041], [-12.039, 4.219, -7.968], [0.0, 0.0, -6.021], [-2.007, 1.419, -6.021], [-8.028, 0.0, -6.021], [-10.034, 1.419, -6.021], [-4.014, 0.0, -6.021], [-6.021, 1.419, -6.021], [-10.034, 2.838, -4.014], [0.0, 4.257, -4.014], [-6.021, 2.838, -4.014], [-8.028, 4.257, -4.014], [-2.007, 2.838, -4.014], [-4.014, 4.257, -4.014], [-8.028, 0.0, -2.007], [-10.034, 1.419, -2.007], [-4.014, 0.0, -2.007], [-6.021, 1.419, -2.007], [0.0, 0.0, -2.007], [-2.007, 1.419, -2.007], [-6.021, 2.838, 0.0], [-8.028, 4.257, 0.0], [-2.007, 2.838, 0.0], [-4.014, 4.257, 0.0], [-10.034, 2.838, 0.0], [-12.041, 4.257, 0.0], [-4.014, 0.0, 2.007], [-6.021, 1.419, 2.007], [0.0, 0.0, 2.007], [-2.007, 1.419, 2.007], [-8.028, 0.0, 2.007], [-10.034, 1.419, 2.007], [-2.007, 2.838, 4.014], [-4.014, 4.257, 4.014], [-10.034, 2.838, 4.014], [0.0, 4.257, 4.014], [-6.021, 2.838, 4.014], [-8.028, 4.257, 4.014], [0.0, 0.0, 6.021], [-2.007, 1.419, 6.021], [-8.028, 0.0, 6.021], [-10.034, 1.419, 6.021], [-4.014, 0.0, 6.021], [-6.021, 1.419, 6.021], [-12.042, 4.208, 7.967], [-7.994, 4.267, 8.044], [-4.048, 4.267, 8.045], [-2.04, 2.855, 8.007], [-10.002, 2.855, 8.007], [-6.021, 2.79, 8.112], [-0.001, 5.672, 9.892], [-7.998, 5.702, 10.05], [-4.045, 5.702, 10.051], [-2.001, 1.358, 9.952], [-10.042, 1.358, 9.952], [-6.022, 1.485, 10.261], [-0.001, 4.254, 11.854], [-10.122, 2.774, 11.901], [-1.922, 2.774, 11.9], [-3.876, 4.197, 11.968], [-8.167, 4.198, 11.968], [-6.022, 2.948, 12.449], [-0.001, 4.839, 14.192], [-3.161, 4.933, 14.189], [-8.882, 4.94, 14.186], [-1.567, 1.949, 14.28], [-10.482, 1.951, 14.28], [-4.444, 1.788, 14.354], [-7.593, 1.79, 14.354], [-6.021, 4.708, 14.492], [-1.521, 5.783, 16.237], [-10.523, 5.783, 16.235], [-12.043, 2.92, 16.236], [-3.001, 2.905, 16.325], [-9.042, 2.906, 16.32], [-6.02, 2.841, 16.326], [-4.534, 5.726, 16.378], [-7.508, 5.727, 16.376], [-12.042, 1.052, 17.478], [-1.499, 3.876, 17.494], [-10.544, 3.876, 17.491], [-2.99, 1.054, 17.533], [-9.053, 1.057, 17.529], [-4.515, 3.828, 17.554], [-7.527, 3.828, 17.552], [-6.022, 1.0, 17.593], [-12.042, 4.832, 18.716], [-1.482, 1.979, 18.753], [-10.561, 1.98, 18.751], [-2.991, 4.828, 18.744], [-9.052, 4.83, 18.741], [-4.505, 1.974, 18.786], [-7.538, 1.976, 18.783], [-6.021, 4.81, 18.802], [-6.026, 2.971, 20.96], [-4.49, 5.832, 20.959], [-9.045, 3.003, 20.944], [-7.556, 5.832, 20.96], [0.002, 3.015, 20.936], [-10.549, 5.83, 20.941], [-2.997, 3.003, 20.943], [-1.49, 5.829, 20.94], [-6.023, 4.804, 23.123], [-4.513, 1.97, 23.133], [-9.038, 4.801, 23.134], [-7.533, 1.971, 23.137], [-12.04, 4.807, 23.134], [-10.538, 1.967, 23.13], [-3.005, 4.804, 23.131], [-1.503, 1.967, 23.127], [-7.527, 3.853, 24.374], [-6.02, 1.018, 24.371], [-10.539, 3.849, 24.376], [-9.035, 1.014, 24.378], [-1.504, 3.853, 24.371], [-12.043, 1.017, 24.375], [-4.515, 3.858, 24.368], [-3.008, 1.015, 24.371], [-6.017, 2.908, 25.616], [-4.514, 5.741, 25.614], [-9.032, 2.903, 25.623], [-7.522, 5.736, 25.611], [-12.047, 2.905, 25.616], [-10.541, 5.736, 25.616], [-3.011, 2.904, 25.608], [-1.507, 5.741, 25.619], [-6.004, 4.716, 27.801], [-4.493, 1.886, 27.802], [-9.028, 4.72, 27.789], [-7.501, 1.877, 27.788], [-12.06, 4.711, 27.804], [-10.562, 1.876, 27.79], [-3.013, 4.69, 27.805], [-1.531, 1.885, 27.804]]}}, {"contact_face": "(0001)", "contact_strains_percent": [6.5, 4.4], "area_angstrom2": 91.1, "formula": "C40Al90As63Ta80", "electron_barrier_eV": 0.59, "hole_barrier_eV": 1.4, "interface_energy_J_per_m2": 0.91, "k_mesh": [6, 2, 1], "largest_force_eV_per_angstrom": 0.093, "relaxation_settled": true, "thickest_mixed_layer_angstrom": 0.0, "contact_atoms": 150, "contact_atoms_over_3.6_angstrom_from_the_semiconductors": 114, "structure_from_the_learned_potential": {"lattice_angstrom": [[0.0, 5.676, 0.0], [-16.055, 0.0, 0.0], [7.037, 2.354, 54.828]], "species": ["Ta", "Ta", "Ta", "Ta", "Ta", "Ta", "Ta", "Ta", "Ta", "Ta", "C", "C", "C", "C", "C", "C", "C", "C", "C", "C", "Ta", "Ta", "Ta", "Ta", "Ta", "Ta", "Ta", "Ta", "Ta", "Ta", "As", "As", "As", "As", "Al", "As", "Al", "Al", "Al", "Al", "Al", "Al", "Al", "As", "As", "As", "As", "As", "As", "As", "As", "Al", "Al", "Al", "Al", "Al", "Al", "Al", "Al", "As", "As", "As", "As", "Al", "As", "Al", "As", "Al", "As", "Al", "As", "Al", "As", "Al", "As", "Al", "As", "Al", "As", "Al", "As", "Al", "As", "Al", "As", "Al", "As", "Al", "As", "Al", "As", "Al", "As", "Al", "As", "Al", "As", "Al", "As", "Al", "As", "Al", "As", "Al", "As", "Al", "As", "Al", "As", "Al", "As", "Al", "As", "Al", "As", "Al", "As", "Al", "As", "As", "As", "As", "As", "Al", "Al", "Al", "Al", "Al", "Al", "As", "Al", "Al", "As", "As", "As", "As", "As", "As", "Al", "As", "Al", "Al", "Al", "Al", "Al", "Al", "Al", "As", "As", "As", "As", "As", "As", "Ta", "Ta", "Ta", "Ta", "Ta", "Ta", "Ta", "Ta", "Ta", "Ta", "C", "C", "C", "C", "C", "C", "C", "C", "C", "C", "Ta", "Ta", "Ta", "Ta", "Ta", "Ta", "Ta", "Ta", "Ta", "Ta", "Al", "Al", "Al", "Al", "Al", "Al", "Al", "Al", "Al", "Al", "Ta", "Ta", "Ta", "Ta", "Ta", "Ta", "Ta", "Ta", "Ta", "Ta", "C", "C", "C", "C", "C", "C", "C", "C", "C", "C", "Ta", "Ta", "Ta", "Ta", "Ta", "Ta", "Ta", "Ta", "Ta", "Ta", "Al", "Al", "Al", "Al", "Al", "Al", "Al", "Al", "Al", "Al", "Ta", "Ta", "Ta", "Ta", "Ta", "Ta", "Ta", "Ta", "Ta", "Ta", "C", "C", "C", "C", "C", "C", "C", "C", "C", "C", "Ta", "Ta", "Ta", "Ta", "Ta", "Ta", "Ta", "Ta", "Ta", "Ta", "Al", "Al", "Al", "Al", "Al", "Al", "Al", "Al", "Al", "Al"], "cartesian_positions_angstrom": [[-11.474, 2.457, -18.747], [-13.108, 5.271, -18.731], [-9.845, 5.279, -18.719], [-6.646, 5.298, -18.679], [-14.714, 2.417, -18.668], [-5.032, 2.441, -18.648], [-8.261, 2.47, -18.662], [-3.433, 5.234, -18.617], [-0.243, 5.235, -18.61], [-1.794, 2.401, -18.598], [-9.874, 1.501, -17.598], [-11.449, 4.346, -17.605], [-13.071, 1.49, -17.557], [-14.662, 4.287, -17.499], [-8.305, 4.369, -17.515], [-6.682, 1.525, -17.491], [-3.405, 1.457, -17.475], [-5.05, 4.318, -17.467], [-1.812, 4.267, -17.434], [-0.216, 1.44, -17.393], [-11.458, 0.573, -16.447], [-13.041, 3.371, -16.404], [-5.086, 0.596, -16.355], [-14.623, 0.504, -16.348], [-6.684, 3.47, -16.334], [-8.288, 0.565, -16.328], [-3.424, 3.307, -16.273], [-1.874, 0.459, -16.25], [-9.934, 3.327, -16.287], [-0.168, 3.351, -16.223], [-5.169, 2.458, -14.445], [-14.401, 2.25, -14.436], [-6.52, 5.4, -14.424], [-1.745, 2.295, -14.358], [-11.645, 4.581, -14.324], [-10.071, 1.317, -14.273], [-3.751, 5.069, -14.236], [-0.203, 5.446, -14.199], [-8.843, 4.572, -14.138], [-5.882, 2.92, -12.085], [-14.129, 2.923, -12.062], [-10.102, 2.528, -11.995], [-1.96, 3.016, -11.986], [-12.001, 4.103, -11.98], [-16.039, 4.467, -11.96], [-3.942, 4.438, -11.926], [-8.129, 3.94, -11.912], [-6.029, 1.4, -10.126], [-14.034, 1.441, -10.091], [-1.979, 1.523, -10.032], [-10.054, 1.243, -9.971], [-8.019, 5.581, -10.062], [-12.076, 5.608, -10.017], [-3.972, 5.795, -9.937], [0.001, 5.783, -9.941], [-6.026, 2.807, -8.056], [-10.028, 2.809, -8.036], [-14.045, 2.825, -8.028], [-2.001, 2.889, -7.99], [-8.015, 4.229, -8.026], [-4.026, 4.264, -8.028], [-16.037, 4.271, -8.023], [-12.049, 4.219, -8.017], [-12.041, 0.0, -6.021], [-14.048, 1.419, -6.021], [-8.028, 0.0, -6.021], [-10.034, 1.419, -6.021], [-4.014, 0.0, -6.021], [-6.021, 1.419, -6.021], [0.0, 0.0, -6.021], [-2.007, 1.419, -6.021], [-10.034, 2.838, -4.014], [-12.041, 4.257, -4.014], [-6.021, 2.838, -4.014], [-8.028, 4.257, -4.014], [-2.007, 2.838, -4.014], [-4.014, 4.257, -4.014], [-14.048, 2.838, -4.014], [0.0, 4.257, -4.014], [-8.028, 0.0, -2.007], [-10.034, 1.419, -2.007], [-4.014, 0.0, -2.007], [-6.021, 1.419, -2.007], [0.0, 0.0, -2.007], [-2.007, 1.419, -2.007], [-12.041, 0.0, -2.007], [-14.048, 1.419, -2.007], [-6.021, 2.838, 0.0], [-8.028, 4.257, 0.0], [-2.007, 2.838, 0.0], [-4.014, 4.257, 0.0], [-14.048, 2.838, 0.0], [0.0, 4.257, 0.0], [-10.034, 2.838, 0.0], [-12.041, 4.257, 0.0], [-4.014, 0.0, 2.007], [-6.021, 1.419, 2.007], [0.0, 0.0, 2.007], [-2.007, 1.419, 2.007], [-12.041, 0.0, 2.007], [-14.048, 1.419, 2.007], [-8.028, 0.0, 2.007], [-10.034, 1.419, 2.007], [-2.007, 2.838, 4.014], [-4.014, 4.257, 4.014], [-14.048, 2.838, 4.014], [0.0, 4.257, 4.014], [-10.034, 2.838, 4.014], [-12.041, 4.257, 4.014], [-6.021, 2.838, 4.014], [-8.028, 4.257, 4.014], [0.0, 0.0, 6.021], [-2.007, 1.419, 6.021], [-12.041, 0.0, 6.021], [-14.048, 1.419, 6.021], [-8.028, 0.0, 6.021], [-10.034, 1.419, 6.021], [-4.014, 0.0, 6.021], [-6.021, 1.419, 6.021], [-4.006, 4.223, 7.98], [-8.04, 4.223, 7.98], [-12.077, 4.27, 8.064], [-16.023, 4.27, 8.065], [-6.023, 2.852, 7.978], [-10.075, 2.851, 8.013], [-1.971, 2.851, 8.014], [-14.051, 2.783, 8.126], [-8.015, 5.695, 9.896], [-4.037, 5.694, 9.897], [-6.025, 1.403, 9.956], [-12.056, 5.703, 10.075], [-16.049, 5.703, 10.077], [-10.013, 1.378, 9.997], [-2.038, 1.377, 9.997], [-14.052, 1.461, 10.291], [-7.96, 4.279, 11.864], [-4.093, 4.279, 11.866], [-0.182, 4.184, 11.988], [-6.027, 2.811, 11.921], [-11.869, 4.184, 11.987], [-9.888, 2.786, 11.967], [-2.164, 2.786, 11.966], [-14.054, 2.9, 12.474], [-4.32, 4.995, 14.137], [-7.734, 4.99, 14.137], [-11.197, 4.865, 14.196], [-0.858, 4.872, 14.198], [-6.027, 1.907, 14.249], [-9.332, 1.878, 14.284], [-2.72, 1.882, 14.285], [-12.426, 1.816, 14.394], [-15.675, 1.819, 14.396], [-14.053, 4.725, 14.514], [-4.387, 2.894, 16.149], [-7.661, 2.894, 16.15], [-6.026, 5.725, 16.159], [-2.733, 5.723, 16.215], [-9.317, 5.722, 16.214], [-10.874, 2.892, 16.281], [-1.174, 2.892, 16.283], [-14.05, 2.847, 16.351], [-12.498, 5.721, 16.381], [-15.605, 5.72, 16.384], [-4.404, 0.996, 17.318], [-7.645, 0.995, 17.319], [-6.024, 3.829, 17.32], [-2.819, 3.841, 17.399], [-9.229, 3.84, 17.399], [-10.83, 1.012, 17.47], [-1.218, 1.013, 17.472], [-12.442, 3.816, 17.53], [-15.659, 3.816, 17.53], [-14.051, 1.001, 17.583], [-6.026, 1.957, 18.49], [-4.441, 4.794, 18.514], [-7.61, 4.793, 18.514], [-2.861, 1.962, 18.562], [-9.192, 1.96, 18.562], [-10.806, 4.784, 18.623], [-1.245, 4.786, 18.624], [-12.415, 1.946, 18.683], [-15.692, 1.948, 18.684], [-14.052, 4.76, 18.699], [-10.746, 2.902, 20.759], [-9.154, 5.749, 20.738], [-14.056, 2.885, 20.783], [-12.389, 5.724, 20.775], [-1.316, 2.904, 20.755], [-15.723, 5.727, 20.773], [-4.488, 2.907, 20.72], [-2.911, 5.751, 20.735], [-7.582, 2.906, 20.722], [-6.035, 5.754, 20.718], [-10.815, 4.786, 22.895], [-9.212, 1.947, 22.912], [-14.059, 4.787, 22.871], [-12.431, 1.948, 22.879], [-1.247, 4.791, 22.888], [-15.687, 1.951, 22.875], [-4.442, 4.789, 22.91], [-2.849, 1.952, 22.904], [-7.62, 4.786, 22.915], [-6.031, 1.948, 22.917], [-12.442, 3.839, 24.04], [-10.83, 0.997, 24.06], [-15.675, 3.843, 24.036], [-14.059, 1.004, 24.029], [-2.834, 3.838, 24.072], [-1.23, 1.003, 24.054], [-6.027, 3.83, 24.089], [-4.432, 0.993, 24.084], [-9.223, 3.832, 24.08], [-7.623, 0.989, 24.09], [-10.849, 2.885, 25.231], [-9.239, 5.72, 25.25], [-14.062, 2.89, 25.201], [-12.457, 5.726, 25.21], [-1.216, 2.892, 25.227], [-15.666, 5.73, 25.209], [-4.423, 2.885, 25.254], [-2.82, 5.726, 25.244], [-7.63, 2.881, 25.259], [-6.025, 5.719, 25.26], [-10.877, 4.765, 27.372], [-9.252, 1.928, 27.38], [-14.071, 4.765, 27.367], [-12.482, 1.926, 27.366], [-1.203, 4.775, 27.382], [-15.659, 1.934, 27.372], [-4.412, 4.767, 27.396], [-2.809, 1.935, 27.391], [-7.626, 4.764, 27.39], [-6.015, 1.925, 27.396], [-10.862, 2.877, 29.506], [-9.251, 5.715, 29.506], [-14.061, 2.885, 29.527], [-12.464, 5.718, 29.517], [-1.208, 2.891, 29.534], [-15.658, 5.73, 29.53], [-4.423, 2.89, 29.545], [-2.817, 5.731, 29.54], [-7.637, 2.88, 29.52], [-6.027, 5.724, 29.538], [-12.456, 3.827, 30.689], [-10.858, 0.985, 30.675], [-15.65, 3.839, 30.701], [-14.053, 0.997, 30.699], [-2.816, 3.845, 30.709], [-1.202, 1.01, 30.703], [-6.036, 3.834, 30.705], [-4.426, 1.004, 30.715], [-9.255, 3.824, 30.671], [-7.646, 0.99, 30.686], [-10.852, 4.774, 31.844], [-9.26, 1.938, 31.838], [-14.047, 4.785, 31.873], [-12.447, 1.938, 31.863], [-1.2, 4.796, 31.857], [-15.649, 1.953, 31.878], [-4.432, 4.79, 31.882], [-2.811, 1.956, 31.872], [-7.661, 4.778, 31.851], [-6.051, 1.946, 31.876], [-10.842, 2.882, 34.033], [-9.29, 5.74, 34.02], [-14.025, 2.902, 34.03], [-12.412, 5.716, 34.036], [-1.181, 2.941, 34.007], [-15.645, 5.747, 34.02], [-4.438, 2.9, 33.987], [-2.782, 5.746, 33.993], [-7.736, 2.89, 34.006], [-6.117, 5.73, 33.994]]}, "structure_relaxed_in_r2scan": {"lattice_angstrom": [[0.0, 5.676, 0.0], [-16.055, 0.0, 0.0], [7.015, 2.379, 54.845]], "species": ["Ta", "Ta", "Ta", "Ta", "Ta", "Ta", "Ta", "Ta", "Ta", "Ta", "C", "C", "C", "C", "C", "C", "C", "C", "C", "C", "Ta", "Ta", "Ta", "Ta", "Ta", "Ta", "Ta", "Ta", "Ta", "Ta", "As", "As", "As", "As", "Al", "As", "Al", "Al", "Al", "Al", "Al", "Al", "Al", "As", "As", "As", "As", "As", "As", "As", "As", "Al", "Al", "Al", "Al", "Al", "Al", "Al", "Al", "As", "As", "As", "As", "Al", "As", "Al", "As", "Al", "As", "Al", "As", "Al", "As", "Al", "As", "Al", "As", "Al", "As", "Al", "As", "Al", "As", "Al", "As", "Al", "As", "Al", "As", "Al", "As", "Al", "As", "Al", "As", "Al", "As", "Al", "As", "Al", "As", "Al", "As", "Al", "As", "Al", "As", "Al", "As", "Al", "As", "Al", "As", "Al", "As", "Al", "As", "Al", "As", "As", "As", "As", "As", "Al", "Al", "Al", "Al", "Al", "Al", "As", "Al", "Al", "As", "As", "As", "As", "As", "As", "Al", "As", "Al", "Al", "Al", "Al", "Al", "Al", "Al", "As", "As", "As", "As", "As", "As", "Ta", "Ta", "Ta", "Ta", "Ta", "Ta", "Ta", "Ta", "Ta", "Ta", "C", "C", "C", "C", "C", "C", "C", "C", "C", "C", "Ta", "Ta", "Ta", "Ta", "Ta", "Ta", "Ta", "Ta", "Ta", "Ta", "Al", "Al", "Al", "Al", "Al", "Al", "Al", "Al", "Al", "Al", "Ta", "Ta", "Ta", "Ta", "Ta", "Ta", "Ta", "Ta", "Ta", "Ta", "C", "C", "C", "C", "C", "C", "C", "C", "C", "C", "Ta", "Ta", "Ta", "Ta", "Ta", "Ta", "Ta", "Ta", "Ta", "Ta", "Al", "Al", "Al", "Al", "Al", "Al", "Al", "Al", "Al", "Al", "Ta", "Ta", "Ta", "Ta", "Ta", "Ta", "Ta", "Ta", "Ta", "Ta", "C", "C", "C", "C", "C", "C", "C", "C", "C", "C", "Ta", "Ta", "Ta", "Ta", "Ta", "Ta", "Ta", "Ta", "Ta", "Ta", "Al", "Al", "Al", "Al", "Al", "Al", "Al", "Al", "Al", "Al"], "cartesian_positions_angstrom": [[-11.43, 2.432, -18.734], [-13.054, 5.246, -18.736], [-9.818, 5.244, -18.715], [-6.629, 5.259, -18.706], [-14.658, 2.393, -18.674], [-5.004, 2.409, -18.668], [-8.248, 2.441, -18.658], [-3.4, 5.222, -18.638], [-0.201, 5.218, -18.636], [-1.772, 2.384, -18.636], [-9.844, 1.487, -17.548], [-11.439, 4.339, -17.565], [-13.025, 1.443, -17.545], [-14.64, 4.283, -17.48], [-8.258, 4.346, -17.49], [-6.658, 1.46, -17.5], [-3.376, 1.452, -17.468], [-5.036, 4.293, -17.476], [-1.796, 4.269, -17.425], [-0.174, 1.427, -17.436], [-11.434, 0.543, -16.427], [-13.025, 3.348, -16.395], [-5.061, 0.551, -16.351], [-14.601, 0.491, -16.31], [-6.623, 3.412, -16.347], [-8.258, 0.519, -16.319], [-3.406, 3.289, -16.277], [-1.802, 0.487, -16.268], [-9.93, 3.344, -16.269], [-0.147, 3.305, -16.242], [-5.114, 2.372, -14.464], [-14.296, 2.206, -14.41], [-6.534, 5.291, -14.464], [-1.751, 2.365, -14.378], [-11.804, 4.583, -14.299], [-10.059, 1.403, -14.266], [-3.459, 5.249, -14.226], [-0.263, 5.246, -14.216], [-8.966, 4.737, -14.099], [-5.92, 2.96, -12.173], [-14.147, 2.911, -12.048], [-10.121, 2.553, -12.008], [-1.973, 3.002, -11.974], [-12.034, 4.113, -11.944], [-16.058, 4.434, -11.934], [-3.951, 4.436, -11.963], [-8.159, 3.988, -11.913], [-6.04, 1.446, -10.16], [-14.055, 1.431, -10.065], [-2.005, 1.509, -10.022], [-10.062, 1.273, -9.966], [-8.026, 5.606, -10.064], [-12.081, 5.621, -10.009], [-4.004, 5.788, -9.97], [-0.023, 5.772, -9.934], [-6.035, 2.812, -8.072], [-10.032, 2.822, -8.041], [-14.052, 2.828, -8.031], [-2.022, 2.89, -8.002], [-8.019, 4.245, -8.024], [-4.042, 4.277, -8.031], [-16.052, 4.265, -8.009], [-12.056, 4.227, -8.006], [-12.041, 0.0, -6.021], [-14.048, 1.419, -6.021], [-8.028, 0.0, -6.021], [-10.034, 1.419, -6.021], [-4.014, 0.0, -6.021], [-6.021, 1.419, -6.021], [0.0, 0.0, -6.021], [-2.007, 1.419, -6.021], [-10.034, 2.838, -4.014], [-12.041, 4.257, -4.014], [-6.021, 2.838, -4.014], [-8.028, 4.257, -4.014], [-2.007, 2.838, -4.014], [-4.014, 4.257, -4.014], [-14.048, 2.838, -4.014], [0.0, 4.257, -4.014], [-8.028, 0.0, -2.007], [-10.034, 1.419, -2.007], [-4.014, 0.0, -2.007], [-6.021, 1.419, -2.007], [0.0, 0.0, -2.007], [-2.007, 1.419, -2.007], [-12.041, 0.0, -2.007], [-14.048, 1.419, -2.007], [-6.021, 2.838, 0.0], [-8.028, 4.257, 0.0], [-2.007, 2.838, 0.0], [-4.014, 4.257, 0.0], [-14.048, 2.838, 0.0], [0.0, 4.257, 0.0], [-10.034, 2.838, 0.0], [-12.041, 4.257, 0.0], [-4.014, 0.0, 2.007], [-6.021, 1.419, 2.007], [0.0, 0.0, 2.007], [-2.007, 1.419, 2.007], [-12.041, 0.0, 2.007], [-14.048, 1.419, 2.007], [-8.028, 0.0, 2.007], [-10.034, 1.419, 2.007], [-2.007, 2.838, 4.014], [-4.014, 4.257, 4.014], [-14.048, 2.838, 4.014], [0.0, 4.257, 4.014], [-10.034, 2.838, 4.014], [-12.041, 4.257, 4.014], [-6.021, 2.838, 4.014], [-8.028, 4.257, 4.014], [0.0, 0.0, 6.021], [-2.007, 1.419, 6.021], [-12.041, 0.0, 6.021], [-14.048, 1.419, 6.021], [-8.028, 0.0, 6.021], [-10.034, 1.419, 6.021], [-4.014, 0.0, 6.021], [-6.021, 1.419, 6.021], [-4.004, 4.219, 7.971], [-8.04, 4.219, 7.97], [-12.078, 4.276, 8.062], [-16.022, 4.276, 8.062], [-6.022, 2.847, 7.988], [-10.075, 2.85, 8.025], [-1.969, 2.85, 8.025], [-14.05, 2.785, 8.143], [-8.019, 5.68, 9.903], [-4.027, 5.68, 9.903], [-6.023, 1.381, 9.942], [-12.066, 5.704, 10.09], [-16.036, 5.704, 10.089], [-10.017, 1.374, 9.994], [-2.029, 1.375, 9.995], [-14.051, 1.501, 10.328], [-7.951, 4.25, 11.853], [-4.098, 4.252, 11.854], [-0.187, 4.203, 12.016], [-6.024, 2.777, 11.92], [-11.861, 4.203, 12.016], [-9.886, 2.778, 11.972], [-2.163, 2.779, 11.972], [-14.051, 2.968, 12.591], [-4.349, 4.951, 14.135], [-7.704, 4.946, 14.135], [-11.063, 5.176, 14.118], [-0.988, 5.181, 14.116], [-6.025, 1.897, 14.252], [-9.303, 1.888, 14.272], [-2.748, 1.891, 14.272], [-12.389, 1.847, 14.372], [-15.719, 1.848, 14.372], [-14.053, 4.796, 14.475], [-4.389, 2.86, 16.111], [-7.664, 2.856, 16.111], [-6.027, 5.735, 16.163], [-2.774, 5.743, 16.216], [-9.279, 5.741, 16.216], [-10.857, 2.884, 16.231], [-1.196, 2.886, 16.231], [-14.054, 2.861, 16.233], [-12.492, 5.723, 16.356], [-15.615, 5.724, 16.355], [-4.423, 1.025, 17.339], [-7.63, 1.024, 17.34], [-6.026, 3.83, 17.299], [-2.812, 3.839, 17.368], [-9.242, 3.838, 17.368], [-10.825, 1.035, 17.432], [-1.228, 1.037, 17.431], [-12.45, 3.811, 17.455], [-15.658, 3.812, 17.455], [-14.054, 1.011, 17.497], [-6.026, 1.957, 18.513], [-4.434, 4.791, 18.527], [-7.619, 4.789, 18.526], [-2.859, 1.957, 18.57], [-9.194, 1.954, 18.57], [-10.811, 4.788, 18.61], [-1.242, 4.79, 18.609], [-12.434, 1.945, 18.633], [-15.675, 1.946, 18.632], [-14.054, 4.741, 18.663], [-10.805, 2.904, 20.736], [-9.188, 5.748, 20.715], [-14.054, 2.869, 20.766], [-12.425, 5.737, 20.75], [-1.248, 2.907, 20.737], [-15.685, 5.738, 20.75], [-4.458, 2.918, 20.71], [-2.864, 5.751, 20.715], [-7.596, 2.917, 20.71], [-6.027, 5.762, 20.696], [-10.826, 4.77, 22.862], [-9.22, 1.93, 22.863], [-14.055, 4.77, 22.862], [-12.438, 1.931, 22.87], [-1.228, 4.772, 22.863], [-15.673, 1.932, 22.871], [-4.432, 4.771, 22.862], [-2.834, 1.932, 22.864], [-7.621, 4.77, 22.862], [-6.026, 1.931, 22.87], [-12.442, 3.841, 24.043], [-10.832, 0.998, 24.047], [-15.668, 3.842, 24.045], [-14.056, 1.0, 24.045], [-2.828, 3.838, 24.05], [-1.223, 1.001, 24.049], [-6.027, 3.837, 24.056], [-4.427, 0.997, 24.055], [-9.226, 3.836, 24.048], [-7.627, 0.994, 24.055], [-10.837, 2.905, 25.228], [-9.232, 5.742, 25.237], [-14.055, 2.907, 25.224], [-12.445, 5.743, 25.227], [-1.218, 2.908, 25.232], [-15.666, 5.745, 25.23], [-4.425, 2.908, 25.239], [-2.823, 5.746, 25.238], [-7.629, 2.905, 25.237], [-6.026, 5.742, 25.244], [-10.85, 4.768, 27.369], [-9.244, 1.936, 27.372], [-14.055, 4.771, 27.366], [-12.452, 1.935, 27.367], [-1.21, 4.775, 27.372], [-15.656, 1.941, 27.37], [-4.417, 4.772, 27.378], [-2.814, 1.938, 27.377], [-7.632, 4.769, 27.376], [-6.029, 1.939, 27.379], [-10.85, 2.9, 29.51], [-9.248, 5.738, 29.508], [-14.05, 2.907, 29.513], [-12.449, 5.742, 29.511], [-1.206, 2.91, 29.513], [-15.651, 5.749, 29.51], [-4.422, 2.908, 29.518], [-2.814, 5.748, 29.515], [-7.64, 2.9, 29.512], [-6.03, 5.743, 29.513], [-12.449, 3.836, 30.701], [-10.85, 0.988, 30.697], [-15.649, 3.84, 30.697], [-14.053, 0.998, 30.701], [-2.815, 3.843, 30.694], [-1.202, 1.008, 30.695], [-6.033, 3.839, 30.695], [-4.424, 1.003, 30.7], [-9.248, 3.833, 30.694], [-7.641, 0.997, 30.693], [-10.849, 4.761, 31.89], [-9.252, 1.927, 31.877], [-14.049, 4.771, 31.891], [-12.448, 1.927, 31.887], [-1.202, 4.776, 31.867], [-15.651, 1.937, 31.89], [-4.423, 4.775, 31.878], [-2.81, 1.942, 31.878], [-7.644, 4.771, 31.869], [-6.039, 1.935, 31.878], [-10.851, 2.879, 34.047], [-9.238, 5.745, 34.033], [-14.026, 2.906, 34.035], [-12.431, 5.742, 34.046], [-1.202, 2.948, 34.015], [-15.663, 5.724, 34.022], [-4.438, 2.914, 33.998], [-2.785, 5.747, 33.996], [-7.68, 2.913, 34.01], [-6.06, 5.725, 33.997]]}}], "notes_on_the_results": {"notes": ["the search could add or remove atoms at the chemical potentials given, as if from a reservoir, and the interface energy includes what that gained; had the two crystals been their only source, with pure elements left over, the same cells would give 1.81 J/m², or less if those elements reacted in turn"]}, "run_times": ["structure search with the learned potential PET-MAD, 3 runs (182 to 273 atoms): 713 to 1,528 s each on 16 vCPUs (AMD EPYC).", "r²SCAN relaxation in our DFT code, 2 runs (243 to 273 atoms): 308 to 608 s each on 60 vCPUs (AMD EPYC).", "r²SCAN single point in our DFT code (243 atoms): 1,015 s on 60 vCPUs (Intel Xeon).", "r²SCAN relaxation in our DFT code (182 atoms): 238 s on 16 vCPUs (AMD EPYC).", "r²SCAN single point in our DFT code (182 atoms): 404 s on 16 vCPUs (Intel Xeon).", "r²SCAN single point in our DFT code (273 atoms): 550 s on 60 vCPUs (Intel Xeon)."]}